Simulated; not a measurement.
{"formula": "YSc2Au2", "space_group": "P4/mbm", "property": "Bader charges", "method": {"name": "r²SCAN, with Bader's analysis of the density", "program": "our DFT code", "known_error": "In our tests on over 100 crystals, our DFT code's and VASP's mean charges of an element differed by 0.01 e in the median, and by about 0.3 e at most, in perchlorates, where our DFT code's match a calculation with all the electrons."}, "notes": ["A Bader charge is not an oxidation state: in a salt it's usually smaller, and in an alloy it also counts how the atoms share the space.", "Our own script averages the atoms' charges, and gives any maximum of the density on a bond between two like atoms of a non-metal or metalloid to those atoms.", "Electrons between the atoms, as in an electride, count as an atom's unless the density has a maximum there.", "The values leave out spin–orbit coupling."], "caution": "The crystal's structure or ground state is in some doubt; see the notes after the results.", "structure": {"cell": {"a": 7.878, "c": 3.57}, "sites": [["Y", "2a", 0, 0, 0], ["Sc", "4h", 0.1597, 0.6597, 0.5], ["Au", "4g", 0.3663, 0.8663, 0]], "relaxed_in": "r²SCAN", "starting_structure": "a calculated one from the Alexandria database"}, "values": {"mean_charges_e": {"Y": 1.13, "Sc": 1.53, "Au": -2.1}, "mean_basin_volumes_Å3": {"Y": 21.0, "Sc": 12.5, "Au": 32.4}}, "ground_state": {"method": "r²SCAN", "program": "our DFT code", "energy_above_hull_meV_per_atom": 119, "magnetic_order": "ferromagnetic", "kind_of_order_is_decided_in_this_method": false}, "notes_on_the_results": {"notes": ["The remaining notes are on the crystal's structure and ground state.", "The magnetic order is undecided, since the lowest states are too close to rank with confidence. DFT often gives a metal weak moments that the real one lacks, so this one's may not be real.", "The moments vanish in a run with spin–orbit coupling, so the magnetic order that is given may exist only without it."]}, "run_times": {"this_property": ["Our DFT code, r²SCAN single point with Bader charges (10 atoms, 400 k-points, spin-polarised): 30 s on 16 vCPUs (AMD EPYC)."]}}